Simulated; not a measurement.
{"formula": "Sc4Co3In", "space_group": "P4/mmm", "property": "Bader charges", "method": {"name": "r²SCAN, with Bader's analysis of the density", "program": "our DFT code", "known_error": "In our tests on over 100 crystals, our DFT code's and VASP's mean charges of an element differed by 0.01 e in the median, and by about 0.3 e at most, in perchlorates, where our DFT code's match a calculation with all the electrons."}, "notes": ["Sites are numbered by element in the order of the structure's list, and are given only where an element's atoms differ by 0.05 e or more.", "A Bader charge is not an oxidation state: in a salt it's usually smaller, and in an alloy it also counts how the atoms share the space.", "Our own script averages the atoms' charges, and gives any maximum of the density on a bond between two like atoms of a non-metal or metalloid to those atoms.", "Electrons between the atoms, as in an electride, count as an atom's unless the density has a maximum there.", "The remaining notes are on the crystal's structure and ground state.", "r²SCAN puts the magnetic metals Cr, Fe and Co too low in energy beside many of their compounds, so one that has been made can seem unstable, most of all where that element is among its competing phases.", "r²SCAN can give a metal moments that are too large, or that the real one lacks, and can choose the wrong order."], "values": {"mean_charges_e": {"Sc": 1.42, "Co": -1.53, "In": -1.08}, "charges_of_unlike_sites_e": {"Sc1": 1.45, "Sc2": 1.39, "Co1": -1.48, "Co2": -1.55}, "mean_basin_volumes_Å3": {"Sc": 11.4, "Co": 21.4, "In": 28.9}}, "structure": {"cell": {"a": 3.199, "c": 13.564}, "sites": [["Sc", "2g", 0, 0, 0.1147], ["Sc", "2g", 0, 0, 0.3414], ["Co", "1c", 0.5, 0.5, 0], ["Co", "2h", 0.5, 0.5, 0.2353], ["In", "1d", 0.5, 0.5, 0.5]], "relaxed_in": "r²SCAN", "starting_structure": "a guess, made by putting other elements into another crystal's structure, and relaxing or resizing it with learned potentials"}, "ground_state": {"method": "r²SCAN", "program": "our DFT code", "energy_above_hull_meV_per_atom": 1, "magnetic_order": "ferromagnetic"}, "run_times": {"this_property": ["Our DFT code, r²SCAN single point with Bader charges (8 atoms, 676 k-points, spin-polarised): 46 s on 4 vCPUs (AMD EPYC)."]}}